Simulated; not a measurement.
{"formula": "NaSrAs", "space_group": "P-62m", "property": "dielectric response", "method": {"name": "r²SCAN perturbation theory for the field, and r²SCAN+rVV10 finite displacements for the vibrations, at 0 K", "program": "dft", "known_error": "In our tests against measurements, in r²SCAN, electronic permittivities of main-group and closed-shell compounds were typically 4% too high (65 crystals), and static ones under 20 were 4% off (85, mostly measured at room temperature)."}, "notes": ["In our tests on crystals that have gaps under 1.5 eV and no Pb or Bi, the electronic permittivity was up to 40% off.", "The indices and the reflectance, at normal incidence, hold well below the gap and above the vibrations, and the polarisability is by Clausius and Mossotti's relation. A single permittivity is a mean over directions, and the single index and the reflectance follow from the mean electronic permittivity. The principal indices are listed lowest first, and the birefringence is their spread.", "Tensors have x along a and y in the plane of a and b, and a Born tensor is that of the atom at its site's listed position, with a row for each direction of the field. An element's sites are numbered in the structure's order.", "The listed frequencies are harmonic, at Γ and transverse, with each degenerate set given once. Stability away from Γ wasn't calculated.", "The static permittivity is for a cell that keeps its shape, so it leaves out any part from a piezoelectric strain.", "The remaining notes are on the crystal's structure and ground state.", "The gap in r²SCAN+rVV10 is typically 20 to 30% too narrow, by our tests."], "caution": "Some of these results are doubtful; see the notes after them.", "values": {"static_permittivity": 15.4, "electronic_permittivity": 7.28, "ionic_permittivity": 8.11, "refractive_index": 2.7, "principal_refractive_indices": [2.693, 2.701, 2.701], "birefringence": 0.008, "reflectance_below_the_gap": 0.211, "electronic_polarisability_Å3_per_formula_unit": 12.9, "static_permittivity_tensor": [[15.3, 0, 0], [0, 15.3, 0], [0, 0, 15.6]], "electronic_permittivity_tensor": [[7.3, 0, 0], [0, 7.3, 0], [0, 0, 7.25]], "born_charges_e": [{"site": "Na", "mean": 0.91, "tensor": [[1.03, 0, 0], [0, 0.91, 0], [0, 0, 0.8]]}, {"site": "Sr", "mean": 2.2, "tensor": [[2.01, 0, 0], [0, 2.22, 0], [0, 0, 2.37]]}, {"site": "As1", "mean": -2.96, "tensor": [[-3.27, 0, 0], [0, -3.27, 0], [0, 0, -2.33]]}, {"site": "As2", "mean": -3.19, "tensor": [[-2.99, 0.13, 0], [-0.13, -2.99, 0], [0, 0, -3.6]]}], "infrared_active_frequencies_cm-1": [103, 108, 117, 128, 129, 139, 177, 189, 209], "permittivity_that_each_adds": [1.16, 0.39, 2.4, 2.25, 0.55, 0.27, 0.92, 0.04, 0.14], "other_optical_frequencies_cm-1": [90, 92, 108, 122, 179, 180, 220], "highest_polar_longitudinal_frequency_cm-1": 221}, "structure": {"cell": {"a": 7.79, "c": 4.57}, "sites": [["Na", "3f", 0.2416, 0, 0], ["Sr", "3g", 0.5842, 0, 0.5], ["As", "1b", 0, 0, 0.5], ["As", "2c", "1/3", "2/3", 0]], "relaxed_in": "r²SCAN+rVV10", "starting_structure": "a measured one from the Crystallography Open Database"}, "ground_state": {"method": "r²SCAN+rVV10", "program": "dft", "energy_above_hull_meV_per_atom": 0, "magnetic_order": "none"}, "notes_on_the_results": {"notes": ["The least direct gap is only 1.47 eV in r²SCAN+rVV10, whose gaps are usually too narrow, so the electronic permittivity and the figures that grow with it may be too large. In our tests r²SCAN's ε∞ was 7% above measurement in GaAs, but 29% in Cu₂O, whose band edge has d states.", "Of the 8.11 that the ions add to the mean permittivity, 2.40 comes from the vibration at 117 cm⁻¹ (kinetic energy 65% Sr and 33% As), 2.25 from that at 128 cm⁻¹ (51% As and 49% Sr) and 1.16 from that at 103 cm⁻¹ (66% Sr, 24% As and 10% Na). The polar vibrations' mean frequency, weighted by what each adds and taken over inverse squares, is 123 cm⁻¹.", "The lowest optical vibration's kinetic energy is 96% Sr, and the highest one's 96% Na."]}, "run_times": {"this_property": ["r²SCAN+rVV10 finite-difference Γ-point phonons with their ground state (9 atoms, 112 k-points): 56 s on 16 vCPUs (AMD EPYC).", "r²SCAN DFPT permittivity and Born charges with their ground state (9 atoms, 112 k-points, 360-point k-mesh for the density and further k-points of its own for the field's response): 48 s on 16 vCPUs (AMD EPYC).", "Together these used 28 vCPU-minutes."]}}